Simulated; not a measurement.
{"formula": "HfTi3O8", "space_group": "P-1", "property": "electric field gradients and quadrupole couplings", "method": {"name": "r²SCAN", "program": "dft", "known_error": "In our tests on 74 crystals, 83 quadrupole couplings of various elements lay typically 10% from the measured ones, and within 25% four times in five, though small ones can be far off."}, "notes": ["The gradients are for atoms at rest. Vzz is the tensor's principal value of largest size. A coupling is the size of eQVzz/h, for the isotope's tabulated quadrupole moment Q (Stone, IAEA, INDC(NDS)-0833, 2021). A site's number counts its element's sites in the structure's order.", "Spin–orbit coupling is left out, which can move the gradients at and beside Hf. In our tests it moved some heavy elements' by next to nothing, and Bi's in Bi₂Se₃ by over half.", "The remaining notes are on the crystal's structure and ground state.", "The gap in r²SCAN is typically 20 to 30% too narrow, by our tests."], "caution": "Some of these results are doubtful; see the notes after them.", "values": {"sites": {"Hf": {"Vzz_1e21_V_per_m2": 11.1, "asymmetry": 0.2, "isotope": "177Hf", "quadrupole_coupling_size_MHz": 902, "highest_NQR_line_MHz": 192}, "Ti1": {"Vzz_1e21_V_per_m2": 2.98, "asymmetry": 0.26, "Vzz_axis": "at 51° to its shortest bond (to O)", "isotope": "49Ti", "quadrupole_coupling_size_MHz": 17.8, "highest_NQR_line_MHz": 3.78}, "Ti2": {"Vzz_1e21_V_per_m2": 4.04, "asymmetry": 0.87, "Vzz_axis": "at 57° to its shortest bond (to O)", "isotope": "49Ti", "quadrupole_coupling_size_MHz": 24.1, "highest_NQR_line_MHz": 4.75}, "Ti3": {"Vzz_1e21_V_per_m2": 3.9, "asymmetry": 0.26, "Vzz_axis": "at 40° to its shortest bond (to O)", "isotope": "49Ti", "quadrupole_coupling_size_MHz": 23.3, "highest_NQR_line_MHz": 4.96}, "O1": {"Vzz_1e21_V_per_m2": -1.69, "asymmetry": 0.76, "isotope": "17O", "quadrupole_coupling_size_MHz": 1.05, "highest_NQR_line_MHz": 0.288}, "O2": {"Vzz_1e21_V_per_m2": -3.05, "asymmetry": 0.1, "isotope": "17O", "quadrupole_coupling_size_MHz": 1.89, "highest_NQR_line_MHz": 0.564}, "O3": {"Vzz_1e21_V_per_m2": -1.97, "asymmetry": 0.51, "isotope": "17O", "quadrupole_coupling_size_MHz": 1.22, "highest_NQR_line_MHz": 0.351}, "O4": {"Vzz_1e21_V_per_m2": -2.42, "asymmetry": 0.99, "isotope": "17O", "quadrupole_coupling_size_MHz": 1.5, "highest_NQR_line_MHz": 0.396}, "O5": {"Vzz_1e21_V_per_m2": 2.5, "asymmetry": 0.45, "isotope": "17O", "quadrupole_coupling_size_MHz": 1.55, "highest_NQR_line_MHz": 0.448}, "O6": {"Vzz_1e21_V_per_m2": 3.19, "asymmetry": 0.58, "isotope": "17O", "quadrupole_coupling_size_MHz": 1.97, "highest_NQR_line_MHz": 0.56}, "O7": {"Vzz_1e21_V_per_m2": 3.43, "asymmetry": 0.41, "isotope": "17O", "quadrupole_coupling_size_MHz": 2.12, "highest_NQR_line_MHz": 0.618}, "O8": {"Vzz_1e21_V_per_m2": -2.28, "asymmetry": 0.55, "isotope": "17O", "quadrupole_coupling_size_MHz": 1.41, "highest_NQR_line_MHz": 0.402}}}, "structure": {"cell": {"a": 4.891, "b": 5.16, "c": 9.853, "alpha": 91.16, "beta": 90.99, "gamma": 99.23}, "sites": [["Hf", "2i", 0.2148, 0.2923, 0.228], ["Ti", "2i", 0.2172, 0.2761, 0.7245], ["Ti", "2i", 0.2349, 0.7904, 0.5234], ["Ti", "2i", 0.2372, 0.7901, 0.0265], ["O", "2i", 0.0377, 0.0412, 0.3764], ["O", "2i", 0.0461, 0.0427, 0.8702], ["O", "2i", 0.0598, 0.5562, 0.3781], ["O", "2i", 0.0687, 0.5327, 0.881], ["O", "2i", 0.4231, 0.6312, 0.6524], ["O", "2i", 0.4411, 0.1368, 0.5934], ["O", "2i", 0.4409, 0.6567, 0.1605], ["O", "2i", 0.4441, 0.1448, 0.0863]], "relaxed_in": "r²SCAN", "starting_structure": "an ordered model of a disordered alloy, made by putting other elements into a structure from the Materials Project or the Crystallography Open Database and relaxing it with the learned potential PET-OMat"}, "ground_state": {"method": "r²SCAN", "program": "dft", "energy_above_hull_meV_per_atom": 50, "magnetic_order": "none"}, "notes_on_the_results": {"notes": ["Where the asymmetry is near 1, Vzz's sign and axis say little."]}, "run_times": {"this_property": ["r²SCAN single point with electric field gradients (24 atoms, 160 k-points): 10 s on 16 vCPUs (AMD EPYC)."]}}